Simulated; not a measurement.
{"formula": "ScCr6Ge6", "space_group": "Amm2", "property": "thermal expansion", "method": {"name": "the quasi-harmonic approximation to first order (Grüneisen's relation), by finite displacements in r²SCAN", "program": "The DFT code for the forces and stresses, with our own scripts for the phonons and their sums", "known_error": "In our test of r²SCAN on 24 metals, mostly elements, the mean coefficient near 300 K was typically 10% from the measured one, and nine in ten were within 27%, while along an axis r²SCAN and PBEsol differed by up to 7 × 10⁻⁶/K in seven metals, and by 17 in a layered one."}, "notes": ["The phonons are frozen waves at 2 special wavevectors, in supercells of up to 52 atoms, with the crystal pulled and pushed by up to 0.8%.", "The modes and the stiffness are kept as at 0 K, so above 300 K a real crystal's coefficient usually rises further than these do.", "The full quasi-harmonic approximation, which lets the crystal soften as it swells, is no surer than the first order. Here the full approximation takes each frequency as a straight line in the strain. In our test on seven cubic crystals, a fifth to a third of its rise over the first-order value came from that simplification.", "The listed modes are at the volume of 0 K, and their Grüneisen parameters are for pressure from all sides. A single mode's is less sure than a group's, above all at a low frequency.", "In a metal the axes are much less sure than their mean.", "Left out are defects, melting and other changes of phase, and any anharmonicity beyond the modes' shift with strain.", "The spins are held in their order of 0 K at every temperature, so the change of volume as that order is lost, as in Invar, is left out too, as is their heat capacity.", "Heat's excitation of an ion's low-lying d or f levels isn't calculated, so where such levels are unequally filled the axes can be far off.", "In our test of r²SCAN on magnetic metals, the mean coefficient was 1% too high for Fe, 18% too high for Co, 19% too low for Ni (against values from memory), and 2.4 times the measured one for Cr, which is near its Néel point.", "A mean coefficient is over the directions, and at one temperature unless a range is named. The bulk moduli are Reuss's bound. Those at 0 and 300 K are the static lattice's at those temperatures' volumes, so they have only the softening that comes from swelling. The modes are grouped by frequency, and their Grüneisen parameters are weighted by heat capacity. Those, the thermal pressures and any compliances are at the volume of 0 K with zero-point motion, and the mean coefficient is the thermal pressure over three times the modulus there.", "Wavevectors q are in the reciprocal axes of the conventional cell.", "The remaining notes are on the crystal's structure and ground state.", "r²SCAN can give a metal moments that are too large, or that the real one lacks, and can choose the wrong order.", "r²SCAN's large moments on Cr made several metals' volumes over 5% too large in our tests."], "caution": "Some of these results are doubtful; see the notes after them.", "values": {"mean_linear_expansion_at_300_K_1e-6_per_K": 18.2, "expansion_by_axis_at_300_K_1e-6_per_K": {"a": 8.8, "b": 23, "c": 22}, "thermal_pressure_by_axis_at_300_K_MPa_per_K": {"a": 4.2, "b": 4.5, "c": 4.7}, "compliances_at_0_K_per_TPa": {"S11": 4.1, "S22": 6.58, "S33": 6.04, "S12": -0.87, "S13": -0.97, "S23": -0.47}, "mean_linear_expansion_by_temperature_1e-6_per_K": {"100 K": 11.7, "200 K": 16.8, "300 K": 18.2, "400 K": 18.7, "500 K": 19.0, "700 K": 19.2, "1000 K": null, "1300 K": null}, "mean_linear_expansion_from_300_to_1000_K_1e-6_per_K": null, "fully_quasi_harmonic_expansion_at_300_K_1e-6_per_K": 20, "mean_gruneisen_parameter_at_300_K": 1.77, "mean_frequency_by_third_of_the_modes_cm-1": {"lowest": 115, "middle": 177, "highest": 266}, "gruneisen_parameter_by_third_of_the_modes": {"lowest": 1.9, "middle": 2.0, "highest": 1.5}, "part_of_mean_expansion_by_third_of_the_modes_1e-6_per_K": {"lowest": 6.5, "middle": 7.0, "highest": 4.6}, "thermal_pressure_at_300_K_MPa_per_K": 4.5, "zero_point_swelling_percent_of_volume": 0.75, "volume_at_300_K_Å3_per_atom": 15.5, "density_at_300_K_g_per_cm3": 6.53, "static_bulk_modulus_GPa": 85, "bulk_modulus_at_0_K_GPa": 83, "bulk_modulus_at_300_K_GPa": 79, "heat_capacity_at_constant_pressure_at_300_K_J_per_K_mol_atoms": 24.1, "specific_heat_at_300_K_J_per_g_K": 0.396, "electrons_part_of_heat_capacity_J_per_K_mol_atoms": 0.3, "calculated_wavevectors": [{"at": "q = (1/2, 1/2, 0)", "percent_of_zone": 50.0, "modes_as_cm-1_and_gruneisen_parameter": [[81, 1.8], [84, 1.8], [87, 1.9], [91, 1.4], [114, 1.9], [115, 2.2], [119, 1.6], [121, 2.0], [126, 1.7], [130, 2.0], [131, 1.5], [133, 1.7], [138, 1.6], [144, 1.7], [148, 2.3], [159, 1.8], [159, 1.5], [171, 2.66], [172, 2.54], [175, 2.56], [176, 2.66], [193, 2.03], [196, 2.08], [197, 2.16], [202, 1.27], [205, 1.3], [234, 1.48], [234, 1.47], [244, 1.25], [253, 1.65], [254, 1.54], [256, 1.53], [259, 1.42], [265, 1.76], [266, 1.7], [286, 1.37], [292, 1.42], [314, 1.37], [315, 1.32]]}, {"at": "q = (1/2, 0, 1/2)", "percent_of_zone": 50.0, "modes_as_cm-1_and_gruneisen_parameter": [[98, 1.8], [98, 1.9], [101, 1.7], [104, 2.0], [109, 1.4], [114, 2.4], [115, 2.1], [116, 2.0], [127, 2.4], [127, 2.5], [129, 1.8], [132, 1.6], [143, 1.6], [151, 1.8], [152, 2.6], [160, 2.1], [161, 2.4], [173, 2.46], [173, 1.84], [174, 1.85], [175, 2.67], [189, 1.92], [195, 1.52], [195, 2.12], [197, 2.05], [199, 1.61], [222, 1.34], [226, 1.28], [251, 1.34], [253, 1.5], [255, 1.47], [257, 1.65], [259, 1.56], [260, 1.56], [261, 1.6], [292, 1.35], [296, 1.37], [308, 1.39], [310, 1.36]]}]}, "structure": {"cell": {"a": 8.241, "b": 9.246, "c": 5.19}, "sites": [["Sc", "2a", 0, 0, 0], ["Cr", "4c", 0.2519, 0, 0.4785], ["Cr", "8f", 0.2491, 0.2433, 0.2612], ["Ge", "4c", 0.3419, 0, 0.9791], ["Ge", "4d", 0, 0.1608, 0.5095], ["Ge", "4e", 0.5, 0.1647, 0.5141]], "relaxed_in": "r²SCAN", "starting_structure": "a calculated one from the Materials Project"}, "ground_state": {"method": "r²SCAN", "program": "dft", "energy_above_hull_meV_per_atom": 0, "magnetic_order": "antiferromagnetic"}, "notes_on_the_results": {"notes": ["The wavevectors were chosen by the learned potential PET-OMat, which gives 11.4 × 10⁻⁶/K for the mean coefficient at 300 K, on a structure that the potential relaxed and DFT didn't. DFT's coefficient is far from that, so how much is missed by sampling so few wavevectors isn't known.", "By 1000 K its length along an axis has changed by over 1.7%, beyond which this first-order theory isn't trusted. At face value, and if the crystal stays solid, its mean coefficients in 10⁻⁶/K are 19.2 at 1000 K, 19.2 at 1300 K and an average of 19.0 from 300 to 1000 K, none of which is counted as a result.", "The Grüneisen parameter of each group of modes may be off by 0.4 or more.", "No mode at these wavevectors has a negative Grüneisen parameter.", "In DFT the crystal has no imaginary mode at the wavevectors that were calculated for these numbers, near the volume that zero-point motion gives it. The electrons are smeared by 0.25 eV, which can hide an instability that comes from states near the Fermi level. The crystal is stable throughout the zone in the learned potential PET-OMat, on a structure that the potential relaxed and DFT didn't.", "A separate calculation of its harmonic spectrum, by frozen waves, found no imaginary mode at its own wavevectors.", "The remaining notes are on the crystal's structure and ground state.", "The crystal's relaxation began in space group P6/mmm with 13 atoms in the primitive cell, and didn't keep that symmetry.", "A non-collinear magnetic order, of which none was calculated, is likely to be lower."]}, "run_times": {"this_property": ["The learned potential PET-OMat, relaxation, and quasi-harmonic phonons in supercells (13-atom unit cell): 2.5 min on 4 vCPUs (AMD EPYC).", "r²SCAN single point, 164 runs (spin-polarised): from 34 s (26 atoms, 108 k-points) to 9.7 min (52 atoms, 48 k-points) on 16 vCPUs, summing to 9.5 h.", "Together these used 151 vCPU-hours."]}}